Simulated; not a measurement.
{"formula": "Ba5Sb2AsO", "space_group": "Cmc2_1", "property": "relaxed structure and formation energy", "method": {"name": "r²SCAN+rVV10", "program": "dft", "known_error": "On compounds with a large volume per atom in our tests, it missed measured formation enthalpies by 0.06 eV per atom and volumes by 1.7% on average. Its competing phases and elements may have used any of our builds. Put on one zero, their energies agreed within 0.13 meV per atom in nine of ten, but about one magnetic run in fifty ended in another state."}, "notes": ["A learned potential took the relaxation's first steps, and DFT finished it. No distortion of lower symmetry was looked for, except any that an order of spins or orbitals brings, so the crystal may be unstable against one.", "The values with spin–orbit coupling rest on a further run, with no atom moved and the spins started along c. All the others leave it out.", "The hull is built from a list of measured and predicted phases of these elements, in the same method. Most of those were relaxed by a learned potential and then loosely by DFT, which in a few left the potential's cell as it was.", "A label such as Ba1 counts that element's sites, in the structure's order.", "The formation energy is relative to bcc Ba, rhombohedral Sb, grey As and O₂ molecules.", "Our list of phases has no other structure of this formula, so none was compared.", "Its gap is called direct or indirect in the zone of the magnetic cell, which is twice as large as the crystal's primitive cell and folds its bands.", "r²SCAN+rVV10 can choose the wrong magnetic order, or give one to a crystal that really has none."], "caution": "Some of these results are doubtful; see the notes after them.", "structure": {"cell": {"a": 5.092, "b": 19.444, "c": 12.717}, "sites": [["Ba", "4a", 0, 0.0465, 0], ["Ba", "4a", 0, 0.1385, 0.2817], ["Ba", "4a", 0, 0.142, 0.6629], ["Ba", "4a", 0, 0.2396, 0.9478], ["Ba", "4a", 0, 0.4976, 0.2319], ["Sb", "4a", 0, 0.3262, 0.6031], ["Sb", "4a", 0, 0.4143, 0.9763], ["As", "4a", 0, 0.3425, 0.3431], ["O", "4a", 0, -0.0149, 0.6953]], "relaxed_in": "r²SCAN+rVV10", "before_relaxation": {"source": "a calculated one from the Alexandria database", "space_group": "Cmc2_1", "cell": {"a": 4.92, "b": 20.174, "c": 14.134}, "sites": [["Ba", "4a", 0, 0.0166, 0], ["Ba", "4a", 0, 0.1549, 0.2464], ["Ba", "4a", 0, 0.1604, 0.6154], ["Ba", "4a", 0, 0.2166, 0.9202], ["Ba", "4a", 0, 0.4786, 0.2258], ["Sb", "4a", 0, 0.3603, 0.568], ["Sb", "4a", 0, 0.3953, 0.9221], ["As", "4a", 0, 0.316, 0.2718], ["O", "4a", 0, 0.0342, 0.6576]]}}, "values": {"formation_energy_eV_per_atom": -1.624, "energy_above_hull_meV_per_atom": 78, "cohesive_energy_eV_per_atom": 4.14, "band_gap_eV": 0.36, "gap_is_direct": false, "least_direct_gap_eV": 0.45, "density_g_per_cm3": 5.39, "volume_Å3_per_atom": 34.97, "magnetic_order": "antiferromagnetic", "kind_of_order_is_decided_in_this_method": true, "net_moment_μB_per_formula_unit": 0.0, "formation_energy_with_spin_orbit_eV_per_atom": -1.626, "band_gap_with_spin_orbit_eV": 0.32, "dimensions_of_bonding": 3, "is_polar": true, "nearest_neighbours_Å": {"Ba–O": 2.56, "Ba–As": 3.29, "Sb–As": 3.32, "Ba–Sb": 3.42}, "neighbours": {"Ba1": "1 O at 2.56 Å, 4 Sb (2 at 3.63 and 2 at 3.79 Å), 1 Ba at 3.81 Å and 2 As at 3.89 Å", "Ba2": "1 O at 2.64 Å, 4 Sb (2 at 3.48 and 2 at 3.70 Å), 5 Ba (2 at 3.79, 1 at 4.00 and 2 at 4.07 Å) and 1 As at 4.04 Å", "Ba3": "1 O at 3.08 Å, 2 As at 3.44 Å and 3 Sb (2 at 3.65 and 1 at 3.66 Å)", "Ba4": "2 As at 3.29 Å and 3 Sb (1 at 3.42 and 2 at 3.47 Å)", "Ba5": "2 O at 2.61 Å (155° apart), 1 As at 3.33 Å, 3 Sb (1 at 3.55, 1 at 3.63 and 1 at 3.80 Å) and 4 Ba (2 at 3.79 and 2 at 3.82 Å)", "Sb1": "1 As at 3.32 Å and 8 Ba at 3.47 to 3.80 Å", "Sb2": "9 Ba at 3.42 to 3.70 Å", "As": "8 Ba (5 at 3.29 to 3.44 and 3 at 3.89 to 4.04 Å) and 1 Sb at 3.32 Å", "O": "5 Ba (4 at 2.56 to 2.64 and 1 at 3.08 Å) [OBa₅ square pyramid]"}, "lowest_mixture_of_other_formulas": [{"formula": "Ba4Sb2O", "space_group": "I4mm", "share_of_atoms": 0.583, "formation_energy_eV_per_atom": -1.814, "structure_is_by_analogy": true}, {"formula": "Ba3As2O", "space_group": "Pbam", "share_of_atoms": 0.167, "formation_energy_eV_per_atom": -1.846, "structure_is_by_analogy": true}, {"formula": "Ba5As4", "space_group": "Cmce", "share_of_atoms": 0.125, "formation_energy_eV_per_atom": -1.375, "structure_is_by_analogy": true}, {"formula": "Ba5Sb4", "space_group": "Cmce", "share_of_atoms": 0.125, "formation_energy_eV_per_atom": -1.316, "structure_is_from": "the Materials Project"}], "energy_above_that_mixture_meV_per_atom": 78}, "notes_on_the_results": {"notes": ["The crystal's relaxation moved far from the starting structure.", "Through its 1 to 2 As and 0 to 2 O, each Ba shares edges with 0 to 4 Ba, and corners with 10 to 14 Ba (Ba–O/As–Ba 67 to 163°). That count leaves out Sb.", "In r²SCAN+rVV10, a gap as narrow as this crystal's is often half the real one, or less."]}, "run_times": {"relaxation_and_ground_state": ["The learned potential PET-MAD, first guess at the structure, which DFT may not use (18 atoms): 16 s on 4 vCPUs (AMD EPYC).", "r²SCAN+rVV10 single point (18 atoms, 20 k-points, spin-polarised): 60 s on 4 vCPUs (AMD EPYC).", "r²SCAN+rVV10 single point, 21 runs: from 17 s (18 atoms, 80 k-points, light settings) to 2.3 min (36 atoms, 72 k-points, spin-polarised) on 16 vCPUs, summing to 14 min.", "r²SCAN+rVV10 relaxation, 2 runs (18 atoms, 81 k-points, spin-polarised): 39 s (2 steps) and 2.5 min (11 steps) on 16 vCPUs (AMD EPYC).", "r²SCAN+rVV10 single point with band energies, 5 runs (36 atoms, spin-polarised): from 66 s (12 k-points, bands at 15 k-points) to 5.3 min (72 k-points, bands at 65 k-points) on 16 vCPUs (AMD EPYC), summing to 16 min.", "r²SCAN+rVV10+SOC single point with band energies (36 atoms, 12 k-points, bands at 15 k-points): 3.3 min on 16 vCPUs (AMD EPYC).", "Together these used 9.7 vCPU-hours."]}}